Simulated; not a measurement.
{"formula": "Co5Pd", "space_group": "Cmmm", "property": "electric field gradients and quadrupole couplings", "method": {"name": "r²SCAN", "program": "our DFT code", "known_error": "In our tests on 74 crystals, none a known magnet or with a U, 83 quadrupole couplings lay typically 10% from the measured ones, but small ones can be far off, and in four salts with nearly degenerate d orbitals Fe's Mössbauer splittings were mostly 1.6 to 3 times too large."}, "notes": ["The gradients are for atoms at rest. Vzz is the tensor's principal value of largest size. A coupling is the size of eQVzz/h, for the isotope's tabulated quadrupole moment Q (Stone, IAEA, INDC(NDS)-0833, 2021). A site's number counts its element's sites in the structure's order.", "The gradient at Pd is what is left of large parts that cancel. In our repeats of gradients over 0.3 × 10²¹ V/m² that passed our other checks, our DFT code's and VASP's sizes differed by over a quarter at 3 of 36 sites of Pd and 12 of 55 of Pt.", "The gradients are those of the magnetic state, whose order, uneven filling of the orbitals or slight distortion can give a site a gradient or an asymmetry that the structure's symmetry forbids. Where it makes a site's atoms differ, the largest is given. An NQR line leaves out the hyperfine field of that order, which would split it.", "The remaining notes are on the crystal's structure and ground state.", "r²SCAN puts the magnetic metals Cr, Fe and Co too low in energy beside many of their compounds, so one that has been made can seem unstable, most of all where that element is among its competing phases.", "r²SCAN can give a metal moments that are too large, or that the real one lacks, and can choose the wrong order."], "caution": "Some of these results are doubtful; see the notes after them.", "values": {"sites": {"Co1": {"Vzz_1e21_V_per_m2": 2.96, "asymmetry": 0.1, "Vzz_axis": "along b", "isotope": "59Co", "quadrupole_coupling_size_MHz": 30.1, "highest_NQR_line_MHz": 6.45}, "Co2": {"Vzz_1e21_V_per_m2": -0.64, "asymmetry": 0.87, "Vzz_axis": "along c", "isotope": "59Co", "quadrupole_coupling_size_MHz": 6.47, "highest_NQR_line_MHz": 1.27}, "Co3": {"Vzz_1e21_V_per_m2": -0.9, "asymmetry": 0.77, "Vzz_axis": "along a", "isotope": "59Co", "quadrupole_coupling_size_MHz": 9.09, "highest_NQR_line_MHz": 1.83}, "Pd": {"Vzz_1e21_V_per_m2": 0.85, "asymmetry": 0.25, "isotope": "105Pd", "quadrupole_coupling_size_MHz": 13.5, "highest_NQR_line_MHz": 4.0}}}, "structure": {"cell": {"a": 3.624, "b": 10.583, "c": 3.635}, "sites": [["Co", "2a", 0, 0, 0], ["Co", "4i", 0, 0.3286, 0], ["Co", "4j", 0, 0.172, 0.5], ["Pd", "2c", 0.5, 0, 0.5]], "relaxed_in": "r²SCAN", "starting_structure": "a calculated one from the Alexandria database"}, "ground_state": {"method": "r²SCAN", "program": "our DFT code", "energy_above_hull_meV_per_atom": 55, "magnetic_order": "ferromagnetic"}, "notes_on_the_results": {"notes": ["At Co2, a coarser mesh of k-points changes the gradient by 8%.", "At Co3, a coarser mesh of k-points changes the gradient by 6%.", "By Löwdin's projections, Co1's d orbitals hold 7.71 electrons, and dxy + dx²−y² − (dxz + dyz)/2 − dz² is +0.05, with z along the axis of Vzz; Co2's d orbitals hold 7.73 electrons, and dxy + dx²−y² − (dxz + dyz)/2 − dz² is −0.01, with z along the axis of Vzz; Co3's d orbitals hold 7.74 electrons, and dxy + dx²−y² − (dxz + dyz)/2 − dz² is −0.02, with z along the axis of Vzz. These counts move charge from anions to cations, so they compare only between sites with like neighbours, and to about 0.03 electron. A positive imbalance makes Vzz more positive, but uneven p orbitals, which aren't counted, often outweigh it.", "At Pd, a coarser mesh of k-points may change the gradient by up to a quarter, or by 0.04 × 10²¹ V/m² where it is small.", "Where the asymmetry is near 1, Vzz's sign and axis say little."]}, "run_times": {"this_property": ["Our DFT code, r²SCAN single point with electric field gradients, 2 runs (6 atoms, spin-polarised): 61 s (2,700 k-points) and 1.9 min (5,760 k-points) on 16 vCPUs (AMD EPYC).", "Our DFT code, r²SCAN single point (6 atoms, 1,344 k-points, spin-polarised): 1.7 min on 4 vCPUs (AMD EPYC).", "Together these used 54 vCPU-minutes."]}}